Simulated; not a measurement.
{"defect": "Hf in place of In", "place": "1.5 Å into the amorphous In₃GaZn₂O₈ from interface 1, amorphous In₃GaZn₂O₈ under amorphous HfO₂", "stack": "amorphous HfO₂ on amorphous In₃GaZn₂O₈", "series": ["Hf on the In site of amorphous In₃GaZn₂O₈ in a stack of amorphous HfO₂ on amorphous In₃GaZn₂O₈, by its depth at interface 1, amorphous In₃GaZn₂O₈ under amorphous HfO₂"], "model": "The clean cell has 260 atoms and is 11.0 × 11.0 Å in the plane. It repeats 14 Å of amorphous In₃GaZn₂O₈ and 12 Å of amorphous HfO₂, with no vacuum. The periodic stack has 14 Å of amorphous In₃GaZn₂O₈ and 12 Å of amorphous HfO₂, with two abrupt interfaces and no hydrogen. Both glasses were melted and quenched together, with walls to keep their cations from mixing, on the learned potential NEP89, and then annealed on the learned potential PET-MAD, while a restraint kept the layers from polarising along the normal. This one was chosen from 8 that r²SCAN relaxed, by their energies, gaps, built-in fields and odd coordinations. It was quenched as InGaZnO₄, and In then replaced half of the Ga, evenly in depth and on the sites with more neighbours. r²SCAN aged it by keeping whichever of 812 local disturbances lowered it, and relaxed its atoms and its period at a fixed area. The glass rearranged on that replacement, with atoms moving by up to 2.3 Å, so a site may have other neighbours than in the InGaZnO₄ stack. The disorder of so small a cell leaves a built-in field of about 0.4 V/nm in the amorphous In₃GaZn₂O₈, in r²SCAN. It is one model of many possible local structures.", "method": "Plane-wave PAW DFT in our DFT code, with waves that fade out about a cutoff of 510 eV and end at 561, the one k-point (¼, ¼, ¼) and 0.01 eV of Gaussian smearing. The meta-GGA r²SCAN and the screened hybrid HSE06 each relaxed all the atoms, at a fixed lattice. The learned potential PET-MAD, which knows no charge, relaxed 44 starts near this site and proposed 10 forms. Rough neutral single points, and then the relaxed states' orbitals, suggested which charges could be stable with the Fermi level between about -0.4 and 3.9 eV on HSE06's scale below. No charge past ±4 was tried, nor past ±2 in a cell that differs from the clean one only by an O atom or an added H. r²SCAN relaxed the likeliest forms, and some that were built by rule, with the charge +1 or 0. In each charge that it held, it also relaxed any new form among the lowest two that another learned potential found from those forms and 32 or more distortions. That search had two rounds, whose starts and forms are counted together, repeats included. The second had more and other distortions, and handed up to twice as many forms to r²SCAN. HSE06 relaxed the lowest of them and further starts, with the charge +1 or 0. Each charge's lowest state was then solved again, in every functional, with a free spin and a search for lower electronic states. A charge counts only if it stays at the defect. Its periodic images are removed by this study's own solution of Komsa and Pasquarello's model, with a Gaussian charge and a fitted dipole between layers of calculated permittivity, lined up at the far atoms. As a check, HSE06 relaxed each state again in a cell of twice the area, without that search. A layer's band edges are calculated apart, in the same functional on a k-mesh, and lined up by the potential at its inner atoms. They are the bulk material's, and lack a thin layer's confinement, though a monolayer's are those of the lone sheet. A crystal's have r²SCAN's shift from spin–orbit coupling, which nothing else has, and a glass's lie in the tails of its bands. No energy has vibrations or temperature.", "known_errors": "Against 10 measured levels of dangling bonds at Si and SiC under SiO₂, HSE06 was 0.58 eV off on average (28% of the gap). That failed our check, as it did no better between like cases than predicting no change. On Si its +1/0 levels were on average 0.31 eV too low (28%), and its 0/−1 levels 0.13 eV too high (12%). On SiC those of a C adatom over a second-layer C, which may not be the measured centre, were 2.01 eV too high (62%). Against 46 measured levels of main-group defects in bulk crystals, placed in the middle of such stacks' channels, HSE06 gave a value for 43, and was 0.13 eV off on average (7% of the gap). That missed our marks, but beat predicting no change between like cases. Against 24 measured levels of transition metals placed likewise, HSE06 was 0.18 eV off on average (13% of the gap). That passed our check. Against 9 measured levels in insulators, which are less surely assigned, HSE06 gave a value for 7, and was 0.54 eV off on average (8% of the insulator's calculated gap), mostly too low. That missed our marks, but beat predicting no change between like cases. Against 36 measured valence offsets at insulators, HSE06 was 0.73 eV off on average (36% of their size), mostly too low. That missed our marks, but beat predicting no change between like cases. HSE06's isotropic hyperfine couplings were a median of 22% from 9 measured ones. That missed our marks, but beat predicting no change between like cases. A 4×4 k-mesh moved r²SCAN's formation energies of seven defects by up to 0.03 eV (about 1%) in a stack on Si that is 12 Å wide, and a Si vacancy's by 0.18 eV (about 5%) in one of 11 Å. The search for forms had one round unless the method says two, and it can miss a lower one, above all in a glass. After one round, a harder search put some charge over 0.1 eV lower in r²SCAN in 18 of 70 random defects, by 0.55 eV on average (19% of those formation energies) and up to 1.3. After two, a third round did so in 8 of 50 others, by 0.47 eV on average (23% of those formation energies) and up to 1.0. A state with fewer than two unpaired electrons had our DFT code's light search for lower electronic states, and its standard one lowered none of 180 such states. In 139 defects, VASP's r²SCAN levels on the same structures differed by 0.02 eV on average (0.8% of the first layer's HSE06 gap).", "notes": ["None of the other charges that were tried gave HSE06 a deep level in that range. This cell can't show a shallow level."], "conventions": "Edges, levels and orbitals count from each functional's own valence edge of amorphous In₃GaZn₂O₈, where that layer comes nearest to the defect. A formation energy has the Fermi level there, and exchanges atoms with hcp Hf and tetragonal In. A solid element has its r²SCAN structure, a dense k-mesh, and no spin unless it's Cr, Mn, Fe, Co or Ni. A hybrid's energy for a metal is a doubtful zero, as the program often warned there of an unstable state, and its search lowered Co and Ni by 0.1 to 0.3 eV an atom. Atoms keep their numbers in the clean stack. The near atoms' places count from the defect's centre, with z across the layers. Each is at its periodic image nearest that, so a bond may cross the cell's edge. An IAO charge is an atom's charge in our DFT code's intrinsic atomic orbitals.", "the_site_in_the_clean_stack_in_HSE06": {"atoms": [{"atom": "In15", "bonds_angstrom": ["O 2.093", "O 2.114", "O 2.126", "O 2.159", "O 2.182"], "iao_charge": 1.16}]}, "band_edges_eV": {"HSE06": {"amorphous In₃GaZn₂O₈": {"valence": 0.0, "conduction": 2.26}, "amorphous HfO₂": {"valence": -0.35, "conduction": 5.2}}, "HISS": {"amorphous In₃GaZn₂O₈": {"valence": 0.0, "conduction": 3.19}, "amorphous HfO₂": {"valence": -0.4, "conduction": 5.96}}, "TASK": {"amorphous In₃GaZn₂O₈": {"valence": 0.0, "conduction": 2.07}, "amorphous HfO₂": {"valence": -0.52, "conduction": 4.79}}, "r²SCAN": {"amorphous In₃GaZn₂O₈": {"valence": 0.0, "conduction": 1.18}, "amorphous HfO₂": {"valence": -0.45, "conduction": 3.99}}}, "lowest held charges as the Fermi level rises through the gap of amorphous In₃GaZn₂O₈": {"HSE06": ["+1"], "HISS": ["+1"], "TASK": ["+1"], "r²SCAN": ["+1"]}, "charge_states": [{"charge": "+1", "formation_energy_eV": {"HSE06": -7.63, "HISS": -8.32, "r²SCAN": -6.62}, "in_HSE06": {"net_spin_moment_mu_B": 0, "atoms": [{"atom": "Hf261", "bonds_angstrom": {"O218": 2.005, "O237": 2.052, "O195": 2.064, "O182": 2.068, "O82": 2.117, "O250": 2.428}, "iao_charge": 1.56}, {"atom": "In5", "bonds_angstrom": {"O105": 2.041, "O250": 2.043, "O249": 2.079, "O260": 2.387, "O191": 2.468}, "iao_charge": 1.18, "iao_charge_in_the_clean_stack": 1.2}, {"atom": "O195", "bonds_angstrom": {"Hf261": 2.064, "In2": 2.134, "Hf143": 2.263, "Hf144": 2.504}, "bond_angles_degrees": [84.3, 93.8, 95.5, 102.3, 118.4, 139.2], "iao_charge": -0.8, "iao_charge_in_the_clean_stack": -0.85}, {"atom": "In9", "bonds_angstrom": {"O132": 2.046, "O65": 2.111, "O260": 2.141, "O83": 2.202, "O121": 2.268, "O250": 2.477}, "iao_charge": 1.16, "iao_charge_in_the_clean_stack": 1.18}, {"atom": "O218", "bonds_angstrom": {"Hf261": 2.005, "Zn42": 2.13, "Ga20": 2.149}, "bond_angles_degrees": [93.7, 100.1, 163.3], "iao_charge": -0.89, "iao_charge_in_the_clean_stack": -0.91}], "new_bonds_angstrom": {"In5–O260": 2.39, "O82–Hf261": 2.12, "Hf144–O195": 2.5, "O182–Hf261": 2.07, "O195–Hf261": 2.06, "O218–Hf261": 2.0, "O237–Hf261": 2.05, "O250–Hf261": 2.43}, "broken_bonds_angstrom": {"In5–O195": 3.29, "In9–O218": 2.96}, "largest_move_of_a_host_atom_angstrom": {"within 5 Å": 0.6, "beyond": 0.17}, "included_correction_for_periodic_images_eV": 0.06, "near_atoms_angstrom": {"Hf261": [0.0, 0.0, 0.0], "O218": [-0.13, -0.55, -1.92], "O237": [-1.62, -0.72, 1.04], "O195": [0.8, -1.81, 0.6], "O182": [0.93, 0.47, 1.78], "O82": [-1.5, 1.33, -0.68], "O250": [2.0, 0.78, -1.13], "Ga20": [-1.94, 0.47, -2.48], "Zn58": [-0.66, 3.1, -0.88], "Zn55": [1.99, 2.12, 1.64], "In5": [2.36, -0.95, -2.17], "In21": [-3.29, 0.49, 0.35], "Hf143": [1.7, -1.29, 2.61], "Hf144": [-1.33, -2.69, 1.59], "O212": [-1.55, -3.08, -0.6], "In2": [0.63, -3.48, -0.71], "O227": [-3.27, -0.62, -1.41], "O132": [0.89, 3.2, -1.99], "In9": [1.25, 1.68, -3.31], "O249": [1.3, -2.69, -2.58], "Zn42": [-0.03, -1.65, -3.74], "O191": [3.86, -1.5, -0.29], "O83": [-0.88, 1.41, -3.82], "O260": [1.56, -0.2, -4.29], "O121": [3.47, 2.06, -3.1], "O105": [3.93, -1.94, -3.01], "O65": [1.3, 3.06, -4.9]}}, "change of HSE06's formation energy in a cell of twice the area, eV": 0.03}], "to_add_to_HSE06's_formation_energies_eV": {"with Hf from amorphous HfO₂ that is in equilibrium with the element O": 10.39}, "charges_tried_and_not_held": {"HSE06": {"0": "an electron lay in the stack's own empty states, wholly or in part"}, "r²SCAN": {"0": "an electron lay in the stack's own empty states, wholly or in part"}}, "agreement_of_the_functionals": {"formation_energies_of_one_sign": "1 of 1"}, "run_times": ["r²SCAN relaxation in our DFT code, 10 runs (260 atoms): 135 to 1,076 s each on 16 vCPUs (AMD EPYC, Intel Xeon).", "search of the defect's forms with the learned potential PET-MAD, 2 runs (260 atoms): 349 to 399 s each on 16 vCPUs (AMD EPYC).", "r²SCAN single point with a search for lower states in our DFT code, 2 runs (260 atoms): 209 to 234 s each on 32 vCPUs (AMD EPYC, Intel Xeon).", "r²SCAN rough single points on the proposed forms in our DFT code, 2 runs (260 atoms): 63 to 197 s each on 16 vCPUs (AMD EPYC, AMD EPYC 9755).", "relaxations with a learned potential, and not DFT, 2 runs (260 atoms): 8 to 9 s each on one shared H100.", "HSE06 relaxation in our DFT code (260 atoms): 35 s on one H200.", "HSE06 single point with a search for lower states in our DFT code (260 atoms): 1,199 s on 32 vCPUs (AMD EPYC).", "HSE06 relaxation in our DFT code, 2 runs (260 atoms): 829 to 1,137 s each on 32 vCPUs (AMD EPYC, AMD EPYC 9755).", "HSE06 single point with a search for lower states in our DFT code (260 atoms): 70 s on one H100.", "HISS single point with a search for lower states in our DFT code, 2 runs (260 atoms): 1,479 to 1,936 s each on 32 vCPUs (AMD EPYC).", "TASK single point with a search for lower states in our DFT code, 2 runs (260 atoms): 176 to 177 s each on 32 vCPUs (AMD EPYC).", "HSE06 relaxation in our DFT code, 2 runs (520 atoms): 41 to 69 s each on one H100."]}